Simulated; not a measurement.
{"formula": "VBrCl", "space_group": "P3m1", "property": "orbital make-up of the electronic states", "method": {"name": "r²SCAN+U+rVV10 (U = 1 eV on V), with Löwdin's projections of the states", "program": "our DFT code", "known_error": "In our tests on eleven compounds of Cr to Ni, VASP's U, which acts on other orbitals than our DFT code's, gave the d states 1 to 9 points more of the valence edge, in one made the lowest empty state another band's, and moved the d states' centre up by up to 0.4 eV and the anion's p down by up to 0.6 in the five where those were compared, while another choice of orbitals often changes a share by 10 to 60% of itself."}, "notes": ["Our DFT code projects the states on free atoms' orbitals, made orthogonal by Löwdin's method, and our own script averages over energy, so counts and shares are approximate.", "A shell's centre is the mean energy of the middle 80% of its filled states, over all its element's atoms, and its marks are the means around their 10% and 90% points. Its count includes its share of the bonds, so a formally empty shell has one too.", "Energies are from the valence-band top, and states are counted down to −17 eV. A shell may have gaps between its marks, so its centre is a mean and needn't be a level. Weight in a distant band can pull a mark far out, and the centre too.", "The U lowers the filled states of the shell that it acts on and raises the empty ones, so these figures depend on its size.", "The shares of the highest filled and the lowest empty state are means over any states that are degenerate with them. Those within 0.3 eV can differ, since a flatter band nearby can outweigh that state.", "The rest of the states lies in shells that aren't named, such as most elements' outer s, or in no orbital, as between the atoms. Most metals' empty p shells aren't projected on, so their neighbours' counts and shares take in part of that weight.", "These states are calculated without spin–orbit coupling, which would split Br 4p.", "The remaining notes are on the crystal's structure and ground state.", "In our tests on five chlorides and bromides, the gap in r²SCAN with a U was up to 1.5 eV too narrow.", "r²SCAN+U+rVV10 can choose the wrong magnetic order, or give one to a crystal that really has none."], "caution": "The crystal's structure or ground state is in some doubt; see the notes after the results.", "values": {"filled_shells": {"V 3d": {"electrons_per_atom": 3.7, "centre_eV": -0.94, "lower_mark_eV": -4.2, "upper_mark_eV": -0.1}, "Br 4p": {"electrons_per_atom": 5.4, "centre_eV": -3.29, "lower_mark_eV": -4.9, "upper_mark_eV": -2.2}, "Cl 3p": {"electrons_per_atom": 5.5, "centre_eV": -4.03, "lower_mark_eV": -5.1, "upper_mark_eV": -2.7}}, "shares_within_0.3_eV_of_the_valence_band_top_percent": {"V 3d": 88, "Br 4p": 6, "Cl 3p": 5, "the rest": 1}, "shares_within_0.3_eV_of_the_conduction_band_bottom_percent": {"V 3d": 81, "Br 4p": 8, "Cl 3p": 6, "the rest": 5}, "shares_of_the_highest_filled_state_percent": {"V 3d": 85, "Br 4p": 8, "Cl 3p": 7, "the rest": 1}, "shares_of_the_lowest_empty_state_percent": {"V 3d": 83, "Br 4p": 6, "Cl 3p": 4, "the rest": 6}}, "structure": {"cell": {"a": 3.684, "c": 6.004}, "sites": [["V", "1a", 0, 0, 0], ["Br", "1b", "1/3", "2/3", 0.2568], ["Cl", "1c", "2/3", "1/3", 0.7759]], "relaxed_in": "r²SCAN+U+rVV10 (U = 1 eV on V)", "starting_structure": "a calculated one from the Alexandria database"}, "ground_state": {"method": "r²SCAN+U+rVV10", "program": "our DFT code", "energy_above_hull_meV_per_atom": 10, "magnetic_order": "antiferromagnetic"}, "notes_on_the_results": {"notes": ["The remaining notes are on the crystal's structure and ground state.", "A non-collinear magnetic order, of which none was calculated, is likely to be lower.", "In its magnetic order, a distortion strains the crystal by up to 0.6% and shifts atoms by up to 0.03 Å, which is averaged out in the structure that is given."]}, "run_times": {"this_property": ["Our DFT code, r²SCAN+U+rVV10 single point with density of states (12 atoms, 4×4×4 k-mesh, 9×9×9 k-mesh for the density of states, spin-polarised): 53 s on 16 vCPUs (Intel Xeon)."]}}